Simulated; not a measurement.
{"formula": "Co2F5", "space_group": "Cc", "property": "refractive index and optical absorption", "method": {"name": "r²SCAN+U by independent particles, moved to HSE06's gap, without excitons, local fields, phonons or spin–orbit coupling", "program": "dft", "known_error": "We have no test on magnets, and in our tests on 54 other crystals with direct gaps over 1.2 eV, it missed the refractive index measured below the gap by 3% on average."}, "notes": ["In a magnet one shift for all transitions is crude, and those within an ion's own shell, which colour many such crystals, are missing.", "The onsets share the error of HSE06's gap. In our tests on 44 magnetic insulators of 3d metals, HSE06 missed the measured gap, mostly an edge of absorption, by 0.7 eV on average, and was usually too wide.", "Coordinates of k are in the reciprocal axes of the conventional cell.", "The remaining notes are on the crystal's structure and ground state.", "In our tests on five chlorides and bromides, the gap in r²SCAN with a U was up to 1.5 eV too narrow. We have tested no fluoride, whose gap may be several eV too narrow.", "r²SCAN+U can choose the wrong magnetic order, or give one to a crystal that really has none.", "With a U, an order of the d orbitals can distort a crystal far more than it really does."], "structure": {"cell": {"a": 4.821, "b": 9.83, "c": 7.295, "beta": 109.26}, "sites": [["Co", "4a", 0, 0.0231, 0], ["Co", "4a", 0.1394, 0.2735, 0.7813], ["F", "4a", 0.1175, 0.4146, 0.9377], ["F", "4a", 0.2308, 0.1314, 0.6499], ["F", "4a", 0.3311, 0.3265, 0.325], ["F", "4a", 0.3661, 0.1584, 0.0325], ["F", "4a", 0.4572, 0.3987, 0.7482]], "relaxed_in": "r²SCAN+U (U = 2.3 eV on Co)", "starting_structure": "a calculated one from the Open Quantum Materials Database"}, "values": {"refractive_index_at_long_wavelengths": 1.72, "electronic_permittivity": 2.95, "refractive_index_at_589_nm": 2.13, "refractive_index_at_589_nm_by_polarisation": {"at 4° from a": 1.84, "nearly perpendicular to the ab plane": 2.02, "along b": 2.5}, "birefringence_at_long_wavelengths": 0.194, "birefringence_at_589_nm": 0.666, "abbe_number": null, "onset_of_direct_absorption_at_1_per_μm_eV": 2.08, "onset_above_band_gap_eV": 0.02, "onset_of_direct_absorption_at_10_per_μm_eV": 2.31, "direct_absorption_at_589_nm_per_μm": 5.0, "efficiency_of_an_ideal_solar_cell_0.5_μm_thick_by_direct_absorption_percent": 14.5}, "ground_state": {"method": "r²SCAN+U", "program": "dft", "energy_above_hull_meV_per_atom": 65, "magnetic_order": "antiferromagnetic"}, "notes_on_the_results": {"notes": ["Every transition is moved up by 1.01 eV, which makes the least direct gap 2.08 eV, as in HSE06. The band gap in HSE06 is 2.06 eV, and without phonons nothing is absorbed between the two.", "The transition across r²SCAN+U's least direct gap, at the zone-boundary point k = (0.5, 0.5, 0), is forbidden or nearly so: its Kane energy 2|p|²/m is under 0.01 eV. No transition at that point up to 3.0 eV higher has a mean Kane energy of 1 eV.", "The polarisations' onsets lie close together: their spread, from where one reaches 1 per μm to where all do, is 0.03 eV.", "Up to 9 eV, the mean ε₂, smoothed by 0.1 eV, has 6 peaks, of which the lowest in energy and the most prominent are 1.2 at 2.3 eV, 1.8 at 3.2 eV, 1.5 at 5.3 eV and 1.5 at 7.9 eV.", "Light of 589 nm lies above the direct gap, so the index there is the real part of a complex one, which we haven't tested and which can change fast with the wavelength. The mean index doesn't rise from 656 nm to 486, where it is 1.85 and 1.64, so it has no Abbe number.", "Sunlight (AM1.5G) offers 13.3 mA/cm² above the band gap of 2.06 eV, of which a film 500 nm thick on a mirror, with no reflection at its front, absorbs 9.0. With only the radiative loss of a perfect absorber with that gap, a film's efficiency would be 14.5%.", "The remaining notes are on the crystal's structure and ground state.", "The crystal's relaxation began in space group Fdd2 with 14 atoms in the primitive cell, and didn't keep that symmetry.", "Against the structure on which the magnetic orders were first compared, the lowest one's relaxation shifts atoms by up to 0.10 Å."]}, "run_times": {"this_property": ["HSE06 single point with band energies (14 atoms, 60 k-points, bands at 6 k-points, spin-polarised): 1.8 min on 16 vCPUs (AMD EPYC).", "r²SCAN+U single point with independent-particle optics, 2 runs (14 atoms, 280 k-points, spin-polarised): 2.8 min (1 k-point for the optics, 38 empty bands) and 22 min (58 empty bands, k·p interpolation between the k-points) on 16 vCPUs (AMD EPYC).", "Together these used 7.1 vCPU-hours."]}}